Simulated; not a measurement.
{"formula": "SrAgGaF6", "space_group": "P-31c", "property": "spin–orbit splittings at the band edges", "method": {"name": "r²SCAN with spin–orbit coupling", "program": "dft", "known_error": "In our tests on 11 semiconductors with no atom heavier than tellurium, r²SCAN's split-off energies were typically 5% under the measured ones (in Carrier and Wei, arXiv:cond-mat/0403409), while its gaps are usually too narrow, and its spin splittings have had only one test against measurement (Sakano et al., arXiv:1205.3005)."}, "notes": ["The bands, and so the gap, were made self-consistent with spin–orbit coupling, with no atom moved.", "The crystal has an inversion, which with time reversal keeps every level twofold, so no band's spins are split.", "The remaining notes are on the crystal's structure and ground state.", "r²SCAN puts Cu's and Ag's filled d levels too high, so such a compound's gap is typically 1 to 2 eV too narrow, and can close."], "values": {"r²SCAN_gap_without_the_coupling_eV": 3.04, "r²SCAN_gap_with_the_coupling_eV": 2.93, "valence_top_at": "Γ", "conduction_bottom_at": "Γ", "valence_spin_splitting_meV": 0, "valence_spin_splitting_coefficient_α_eV_Å": 0, "conduction_spin_splitting_meV": 0, "conduction_spin_splitting_coefficient_α_eV_Å": 0}, "structure": {"cell": {"a": 5.975, "c": 8.471}, "sites": [["Ag", "2b", 0, 0, 0], ["Sr", "2c", "1/3", "2/3", 0.25], ["Ga", "2d", "2/3", "1/3", 0.25], ["F", "12i", 0.0683, 0.4009, 0.6272]], "relaxed_in": "r²SCAN", "starting_structure": "a calculated one from the Alexandria database"}, "ground_state": {"method": "r²SCAN", "program": "dft", "energy_above_hull_meV_per_atom": 68, "magnetic_order": "none"}, "notes_on_the_results": {"notes": ["Without the coupling, neither edge is a threefold level that lies clear of the other bands, so no split-off energy is given."]}, "run_times": {"this_property": ["r²SCAN+SOC single point with band energies (18 atoms, 48 k-points, with a search for the band edges over many further k-points): 16 s on 16 vCPUs (AMD EPYC)."]}}